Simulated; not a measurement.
{"molecule": "W(CO)5(CNMe)", "what": "The cross section and rate for the ionisation of pentacarbonyl(methyl isocyanide)tungsten by electrons, with its polarisability, in the gas", "formula": "C7H3NO5W", "ligands": {"CO": "carbonyl", "CNMe": "methyl isocyanide"}, "about": "Each species is calculated as one molecule in vacuum, in its lowest form found. Molecules are chosen to fill series, and some have never been made.", "series": ["The ions of M(CO)5(CNMe), in the gas", "The ions of W(CO)5L (L neutral), in the gas"], "method": {"structure": "The lowest form found of the neutral, a singlet, from starts that the learned potential OrbMol-v2 proposed. It was relaxed in ωB97X-D3(BJ), in PySCF.", "cross_section": "The binary-encounter-Bethe (BEB) model of Kim and Rudd (Phys. Rev. A 50, 3954), a formula with no fitted constant, on the binding and kinetic energies of Hartree–Fock orbitals from PySCF 2.15.1. Those are in def2-TZVP. The level with the largest share (100%) of the orbital that ωB97X-D3(BJ)'s ion lacks is moved to ωB97M-V's vertical ionisation energy, as is any that lies above that, and the others keep Hartree–Fock's energies, which are often too deep. The rates depend strongly on those levels, so they're rougher than the peak. It's the total over all the ions that a collision gives, but leaves out excitation followed by autoionisation. Orbitals of like energies are listed together. Atoms beyond Ne have that basis uncontracted, and SBKJC core potentials, after Huo and Kim (Chem. Phys. Lett. 319, 576). Ionisation from those cores is left out.", "on_G₀W₀'s_levels": "The same sum, on ωB97X-D3(BJ)'s orbitals in that basis, with their binding energies from PySCF's G₀W₀ (density-fitted, by analytic continuation), and with no level moved. Each estimates a band of the photoelectron spectrum, without spin–orbit coupling, though beyond about 20 eV a real band often breaks up into satellites. Levels that DFT puts deeper than 40 eV only keep DFT's energies, and are marked so. A level's make-up is Löwdin's, in the free atoms' orbitals.", "dipole_and_polarisability": "ωB97M-V without its VV10 term, in PySCF, with all electrons in x2c-TZVPPall and diffuse functions. The polarisability is the electronic part alone, from the dipole in small static fields."}, "checks_against_measurements": ["On 1 measured peak cross section of a transition metal's compound, BEB on Hartree–Fock's levels is off by 0.30 Å² (2.0%), but that is too few to judge. BEB on G₀W₀'s levels is off by 9.7%.", "The rates, and the cross sections away from the peak, aren't checked.", "On 23 measured first photoelectron bands of transition metals' compounds (mostly closed shells), G₀W₀ is off by a mean of 0.25 eV (2.6%) and at most 0.7 eV, which passes the limit of 5% that was set beforehand. Their deeper levels aren't checked.", "On 16 measured polarisabilities (of hydrides, halides, three metallocenes and OsO4), ωB97M-V is off by a mean of 0.31 Å³ (3.6%), which passes the limit of 6% that was set beforehand, as do its trends. It had no case like this one, so this counts as unchecked."], "doubts": ["Some of these results are doubtful; see the notes after them."], "vertical_ionisation_energy_eV": {"ωB97M-V": 7.38, "PBE0-D3(BJ)": 7.72, "r²SCAN-D4": 7.81, "B2GP-PLYP-D3(BJ)": 7.74}, "Hartree–Fock_orbitals_[binding_eV,kinetic_eV,electrons]": [[7.9, 39.3, 4, "moved to the ionisation energy"], [8.1, 39.2, 2], [14.0, 38.3, 4], [15.4, 48.8, 2], [15.9, 51.1, 4], [16.8, 53.8, 8], [17.3, 49.7, 14], [17.6, 47.9, 2], [18.2, 29.3, 4], [19.2, 51.7, 2], [20.9, 44.8, 2], [21.5, 69.2, 8], [22.5, 54.3, 2], [28.7, 43.8, 2], [35.7, 58.5, 2], [40.6, 77.4, 10], [52.3, 48.8, 6], [92.2, 36.3, 2], [309.1, 436.2, 14], [425.4, 601.7, 2], [561.7, 794.4, 10]], "BEB_cross_section_Å²": {"8 eV": 0.288, "10 eV": 1.61, "12 eV": 2.83, "15 eV": 4.38, "20 eV": 8.01, "30 eV": 15.4, "50 eV": 22.2, "70 eV": 24.3, "100 eV": 24.4, "200 eV": 20.3, "500 eV": 12.4, "1000 eV": 7.67}, "its_peak": {"eV": 85, "Å²": 24.6}, "BEB_rate_coefficient_for_Maxwellian_electrons_m³_per_s": {"kT = 2 eV": {"value": 1.6e-15, "with_the_methods'_highest_and_lowest_ionisation_energies": [1.3e-15, 1.6e-15]}, "kT = 3 eV": {"value": 8e-15, "with_the_methods'_highest_and_lowest_ionisation_energies": [6.9e-15, 8e-15]}, "kT = 5 eV": {"value": 3.7e-14, "with_the_methods'_highest_and_lowest_ionisation_energies": [3.4e-14, 3.7e-14]}, "kT = 10 eV": {"value": 1.7e-13, "with_the_methods'_highest_and_lowest_ionisation_energies": [1.6e-13, 1.7e-13]}}, "on_G₀W₀'s_levels": {"G₀W₀_levels_[binding_eV,kinetic_eV,electrons,make-up]": [[7.5, 42.5, 4, "60% W 5d, 20% O 2p"], [7.7, 42.9, 2, "59% W 5d, 25% O 2p"], [13.0, 41.1, 4, "38% C 2p, 36% N 2p"], [13.1, 50.2, 2, "39% C 2s, 37% C 2p"], [13.6, 50.4, 4, "33% C 2s, 32% C 2p"], [14.9, 49.3, 4, "31% W 5d, 22% C 2p"], [14.9, 55.2, 6, "70% O 2p, 27% C 2p"], [15.3, 51.9, 12, "63% O 2p, 32% C 2p"], [15.6, 48.9, 2, "59% O 2p, 34% C 2p"], [16.3, 56.1, 2, "48% O 2p, 21% C 2p"], [16.9, 30.1, 4, "50% C 2p, 23% N 2p"], [18.3, 69.2, 8, "52% O 2p, 20% O 2s"], [18.9, 50.0, 2, "30% C 2s, 20% C 2p"], [19.0, 45.4, 2, "31% C 2p, 21% N 2p"], [25.4, 45.7, 2, "40% C 2s, 37% N 2p"], [30.3, 59.1, 2, "49% N 2s, 25% C 2s"], [34.1, 78.6, 10, "58% O 2s"], [47.2, 49.1, 6, "96% W 5p", "DFT's"], [82.8, 37.0, 2, "93% W 5s", "DFT's"], [282.5, 435.4, 14, "99% C 1s", "DFT's"], [394.0, 601.1, 2, "99% N 1s", "DFT's"], [524.9, 793.7, 10, "100% O 1s", "DFT's"]], "BEB_cross_section_Å²": {"8 eV": 0.295, "10 eV": 1.61, "12 eV": 2.79, "15 eV": 4.68, "20 eV": 10.2, "30 eV": 18.8, "50 eV": 26.4, "70 eV": 28.5, "100 eV": 28.3, "200 eV": 23.4, "500 eV": 14.2, "1000 eV": 8.71}, "its_peak": {"eV": 82, "Å²": 28.7}, "BEB_rate_coefficient_for_Maxwellian_electrons_m³_per_s": {"kT = 2 eV": 1.6e-15, "kT = 3 eV": 8.7e-15, "kT = 5 eV": 4.3e-14, "kT = 10 eV": 2e-13}, "agreement": "Its first level, at 7.45 eV, is within 1% of ωB97M-V's vertical ionisation energy without its spin–orbit shift. Its peak is 17% above that on Hartree–Fock's levels, and its rate at kT = 3 eV is 9% above theirs."}, "in_ωB97M-V": {"dipole_moment_D": 6.44, "mean_polarisability_Å³": 25.4}, "atoms_in_ωB97X-D3(BJ)_Å": "W 0.000 0.000 0.000; C -0.423 2.014 0.092; O -0.662 3.132 0.144; C -1.537 -0.388 1.281; O -2.401 -0.607 2.003; C 0.434 -2.012 -0.102; O 0.673 -3.129 -0.157; C -1.279 -0.193 -1.604; O -1.993 -0.299 -2.492; C 1.290 0.196 1.595; O 2.004 0.304 2.482; C 1.608 0.409 -1.340; N 2.485 0.633 -2.069; C 3.556 0.907 -2.959; H 3.292 0.569 -3.971; H 3.753 1.989 -2.978; H 4.460 0.379 -2.624", "notes_on_the_results": {"doubts": ["ωB97M-V lies 0.34 eV outside the other functionals' range for the vertical ionisation energy, so the main value is unsure. In smaller compounds of transition metals where it did so, CCSD(T) usually lay towards the others."]}, "run_times": ["ωB97X-D3(BJ) relaxations of a neutral species, with its vibrations, and its single points in four functionals and with spin–orbit coupling, and its ions at that structure, its Hartree–Fock orbitals and its dipole in small fields, in PySCF (17 atoms): 1,657 s on 16 vCPUs (AMD EPYC).", "ωB97X-D3(BJ) single points of a neutral and its cation, with the neutral's Hartree–Fock orbitals and G0W0 levels, in PySCF (17 atoms): 360 s on 16 vCPUs (AMD EPYC)."]}